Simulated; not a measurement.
{"formula": "SrCu2O3", "space_group": "Cmmm", "property": "a calculation that gave no result", "of": {"calculation": "a search for hops in a learned potential", "settings": {"ion": "Sr", "by": "interstitial"}}, "method": {"name": "a search for hops in a learned potential, for the crystal as relaxed in r²SCAN", "program": "UPET 0.3.1, and the DFT code"}, "notes": ["The remaining notes are on the crystal's structure and ground state.", "The measured crystal that matches it was made under high pressure, and may be only metastable at normal pressure.", "r²SCAN can choose the wrong magnetic order, or give one to a crystal that really has none."], "caution": "The crystal's structure or ground state is in some doubt; see the notes after the results.", "structure": {"cell": {"a": 3.919, "b": 11.526, "c": 3.505}, "sites": [["Sr", "2a", 0, 0, 0], ["Cu", "4j", 0, 0.3347, 0.5], ["O", "2c", 0.5, 0, 0.5], ["O", "4j", 0, 0.1703, 0.5]], "relaxed_in": "r²SCAN", "starting_structure": "a calculated one from the Materials Project"}, "ground_state": {"method": "r²SCAN", "program": "dft", "energy_above_hull_meV_per_atom": 8, "magnetic_order": "antiferromagnetic"}, "notes_on_the_results": {"notes": ["No barrier is given for interstitial Sr, since the search in the learned potential failed to reach the saddle of a hop that may decide the barrier. So DFT had no sound path to calculate. The search ran in the learned potential PET-OMat, in a supercell of 96 atoms that repeats every 10.5 Å, with the crystal's lattice held. The interstitial and its saddles were then relaxed again in a cell of 288 atoms (15.6 Å), whose energies are given. The potential has no notion of charge. The interstitial is at (0.00, 0.31, 0.12), with 5 O at 2.33 to 2.64 Å and 3 Cu at 2.75 to 3.03 Å (1 atom of Cu has moved 2.3 Å). Energies are counted from the interstitial's lowest form. The lowest hops are one of 2.59 Å, with its saddle at 1.40 eV; one of 3.92 Å along a, at 1.41 eV; one in which 2 atoms move together, by 2.94 and 2.94 Å, at 2.09 eV; another in which 2 atoms move together, by 2.94 and 2.94 Å, at 2.09 eV; one in which 2 atoms move together, by 3.64 and 3.64 Å, at 2.29 eV in the smaller cell. A saddle that is given only for the smaller cell couldn't be followed into the larger. Of 21 candidate hops, 7 were followed to a saddle. The search dropped 1 of the 21 beforehand, for lying over about 5 eV halfway or for sliding to another resting place. As the potential relaxes them, without DFT, the hops that it followed to a saddle cross the crystal along a at 1.40 eV, which is at best an upper limit. That figure doesn't count as a value. Halfway along, and roughly relaxed by the potential in the smaller cell, one hop whose saddle wasn't reached lies at 1.40 eV. The search broke down there, so that is no result. Its band had its highest image at 4.32 eV when given up, which is no result either. Every barrier, place, length and energy here, but the perfect crystal's, comes from structures that the learned potential relaxed and DFT didn't. Fixed settings of the search for hops, unless a run says otherwise: BFGS relaxes the defect's forms to 0.015 eV/Å or for 150 steps, whichever comes first. Each hop is first relaxed halfway along, in up to 5 of the roomiest ways past the atoms in between. Only hops that may bear on a barrier, and a few more, get a band, by one of those ways. Another way gets one only if its middle lies below that band's top, so a lower way can be missed. A band starts with 5 to 9 images between its ends, and has springs of 1 eV/Å² and the improved tangent. FIRE moves it to 0.3 eV/Å or for 25 steps, and then, with its top image climbing and looser limits for the others, to 0.04 eV/Å or for 80 steps. A band that passes a resting place is split there. A top image that hasn't settled is then moved on its own, by BFGS. A hop is given up if its ends relax to other places, if over 0.12 eV/Å is left on its top image, or if an atom jumps over 2.2 Å between images. In a larger cell BFGS relaxes each form and saddle to 0.01 eV/Å or for 110 steps, with a saddle kept from moving along its unstable mode, or along its band if none is found. It counts as lost there if its fastest atom's distance to one of its 4 nearest neighbours changes by over 0.3 Å. Any band still running 120 minutes into the search is stopped, and so is any relaxation at 180 minutes. Fixed settings of the denser bands in PET-OMat: up to 12 hops that still have no saddle, and may decide the easiest path or the barrier that was asked for, get such bands from two starts, and keep the lower. Those have 7 to 35 images between their ends, whatever number the run has set, and springs of 5 eV/Å². FIRE moves them whole for up to 250 steps, and only then do their top images climb, by BFGS. They are given up 220 minutes into the search, and in this potential the search's other two limits on time are 180 minutes longer than usual. Within one search, any second potential only recalculates the energies, with no atom moved, and its figures aren't given here.", "The remaining notes are on the crystal's structure and ground state.", "The crystal's relaxation began in space group Pmmn with 12 atoms in the primitive cell, and ended within 0.03 Å of the higher symmetry of space group Cmmm.", "Without a U, the gap in r²SCAN of a compound with moments on an open d shell can be several times too narrow."]}, "run_times": {"this_calculation": ["The learned potential PET-OMat, relaxations and nudged elastic bands for an interstitial's hops, then single points of the smaller cell in MACE-MPA-0 (97 atoms, at least 7 paths, minima and saddles relaxed again with 289 atoms): 4.0 h on 16 vCPUs (AMD EPYC)."]}}